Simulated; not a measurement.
{"formula": "BaMnO3", "space_group": "P6_3/mmc", "property": "the electronic and static permittivities, Born charges and optical vibrations at Γ", "method": {"name": "the dielectric response, starting from the crystal as relaxed in r²SCAN", "program": "our DFT code", "run_in": "r²SCAN, with HSE06's ε∞", "by_quantity": ["birefringence: HSE06, on the structure from r²SCAN, of the electrons alone, at long wavelengths; in size", "electronic permittivity: HSE06, on the structure from r²SCAN", "refractive index: HSE06, on the structure from r²SCAN, of the electrons alone, at long wavelengths"], "in_general": "Perturbation theory gives the electronic permittivity and, except in most magnets, the Born charges. Where it can't take the ground state's functional, another stands in. Harmonic vibrations give the ions' part. Against measurements, r²SCAN's electronic permittivity was typically 5% off (HSE06's 2%), at worst 31% high or 66% low, and the top frequency 3%. Across 120 crystals, r²SCAN's static permittivity was typically 4% off below 20, and 21% above. Our DFT code gives the electrons' response and force constants. A repeat uses VASP. Our own scripts take slopes where runs give only forces or Berry phases, impose symmetry and sum rules, find the modes, and apply Gonze and Lee's formulas."}, "caution": "Some of these results are doubtful; see the notes after them.", "structure": {"cell": {"a": 5.712, "c": 4.805}, "sites": [["Ba", "2c", "1/3", "2/3", 0.25], ["Mn", "2a", 0, 0, 0], ["O", "6h", 0.8517, 0.7034, 0.25]], "relaxed_in": "r²SCAN", "starting_structure": "a calculated one from the Materials Project"}, "values": {"electronic_permittivity": "4.54 (in HSE06, on the structure from r²SCAN)", "static_permittivity": null, "refractive_index": "2.13 (in HSE06, on the structure from r²SCAN)", "birefringence": "0.481 (in HSE06, on the structure from r²SCAN)", "lowest_optical_vibration_at_Γ_in_cm⁻¹": "32 (in r²SCAN)", "highest_vibration_at_Γ_without_the_longitudinal_shift_in_cm⁻¹": "676 (in r²SCAN)", "highest_vibration_at_Γ_with_the_longitudinal_shift_in_cm⁻¹": 695}, "notes_on_the_results": {"notes": ["Our DFT code calculated the vibrations at Γ and the Born charges in r²SCAN, from the forces and the Berry phases with atoms moved, for the relaxed crystal, in its magnetic order and averaged over that order's domains. Perturbation theory here doesn't take that functional with spin, so the electronic permittivity is HSE06's, on the same structure. The field's k-mesh was a little too coarse. So the response is corrected by half of the change that PBEsol+U shows from that mesh to a converged one, since HSE06's electronic permittivity changed by about that share in our tests. Uncorrected, its mean is 4.52. In our tests HSE06's electronic permittivity was 5% below the measured one in MnO, and 7 to 25% below PBEsol+U's in four oxides.", "Electronic permittivity ε∞, with the ions held: 3.83 in the plane of a and b and 5.94 along c, with a mean of 4.54. Well below the gap and above the vibrations, the mean gives a refractive index of 2.130, and the birefringence is 0.481, with the higher index for a field along c.", "Born charges in e, as means over directions: Ba +3.00 (principal values +2.63, +3.18 and +3.18), Mn +3.44 (principal values +1.99, +1.99 and +6.35), O −2.15 (principal values −2.99, −2.19 and −1.26).", "The static permittivity is too unsure to count as a result. It rests on a polar vibration so soft, at 32 cm⁻¹, that a small error in the forces would change it by more than a fifth. As calculated, the static permittivity would be 12.6 in the plane of a and b and 115 along c, with a mean of 46.9. The polar vibrations' mean frequency, weighted by what each adds and taken over inverse squares, is only roughly 36 cm⁻¹.", "Optical vibrations at Γ, without the longitudinal shift, run from 32 to 676 cm⁻¹, and number 27. The lowest one's kinetic energy is 43% Ba, 29% Mn and 28% O, and the highest one's 100% O. With the field that a long polar wave brings, the highest frequency in any direction is 695 cm⁻¹, and that vibration's kinetic energy is 67% O and 32% Mn.", "For comparison, the crystal was relaxed again and calculated wholly in PBEsol, with a U of 3.9 eV on Mn. Its volume there is 1.2% smaller. That gives a mean electronic permittivity of 5.20 and no firm static one, with the lowest vibration at 30i cm⁻¹."], "on_the_method": {"caveats": ["The static permittivity is too unsure to count as a result. It rests on a polar vibration so soft, at 32 cm⁻¹, that a small error in the forces would change it by more than a fifth.", "Our DFT code calculated the vibrations at Γ and the Born charges in r²SCAN, from the forces and the Berry phases with atoms moved, for the relaxed crystal, in its magnetic order and averaged over that order's domains. Perturbation theory here doesn't take that functional with spin, so the electronic permittivity is HSE06's, on the same structure. The field's k-mesh was a little too coarse. So the response is corrected by half of the change that PBEsol+U shows from that mesh to a converged one, since HSE06's electronic permittivity changed by about that share in our tests. Uncorrected, its mean is 4.52. In our tests HSE06's electronic permittivity was 5% below the measured one in MnO, and 7 to 25% below PBEsol+U's in four oxides."]}}, "run_times": {"this_calculation": ["Our DFT code, r²SCAN finite-difference Γ-point phonons with their ground state (20 atoms, 60 k-points, spin-polarised): 6.0 min on 16 vCPUs (AMD EPYC).", "Our DFT code, r²SCAN single point with Berry-phase polarisation, 13 runs (20 atoms, 90 k-points, spin-polarised): 45 s to 2.5 min each on 16 vCPUs, summing to 20 min.", "Our DFT code, HSE06 single point (20 atoms, 18 k-points, spin-polarised): 17 s on 16 vCPUs (AMD EPYC).", "Our DFT code, HSE06 DFPT permittivity and Born charges with their ground state (20 atoms, 18 k-points, spin-polarised): 11 min on 32 vCPUs (AMD EPYC).", "Our DFT code, PBEsol+U single point, 3 runs (20 atoms, spin-polarised): from 9 s (36 k-points) to 21 s (144 k-points) on 4 vCPUs (AMD EPYC), summing to 50 s.", "Our DFT code, PBEsol+U single point with band energies, 4 runs (20 atoms, 144 k-points, spin-polarised): from 7 s (bands at 4 k-points) to 24 s (bands at 72 k-points) on 16 vCPUs, summing to 68 s.", "Our DFT code, PBEsol+U DFPT permittivity and Born charges with their ground state, 2 runs (20 atoms, spin-polarised): 70 s (18 k-points) and 2.4 min (60 k-points, 240-point k-mesh for the field's response in a reduced basis) on 16 vCPUs (AMD EPYC).", "Our DFT code, PBEsol+U relaxation (20 atoms, 36 k-points, spin-polarised, 6 steps): 6 s on 16 vCPUs (AMD EPYC).", "Our DFT code, PBEsol+U DFPT Γ-point phonons, permittivity and Born charges with their ground state (20 atoms, 72 k-points, 192-point k-mesh for the field's response in a reduced basis, spin-polarised): 18 min on 16 vCPUs (AMD EPYC).", "Together these used 19 vCPU-hours."]}}